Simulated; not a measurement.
{"formula": "Y3Mg7", "space_group": "C2/m", "property": "plasma frequency and Fermi velocity", "method": {"name": "r²SCAN", "program": "The DFT code and BoltzTraP2 26.3.1", "known_error": "In our tests on 28 metals, its plasma frequencies missed the measured ones by 13% in the median and were mostly too high, most of all in the magnets Fe and FeSn, at 1.7 and 2.6 times the measured."}, "notes": ["BoltzTraP2 interpolated the bands from 1675 irreducible k-points. The sums over the Fermi surface are at 300 K, without spin–orbit coupling. The plasma frequency is Drude's, unscreened. All electrons are taken to have one mean free path λ, which isn't calculated. Correlations that make electrons heavier are left out."], "values": {"plasma_frequency_eV": 3.04, "rms_fermi_velocity_1e5_m_per_s": 3.8, "resistivity_times_mean_free_path_1e-16_ohm_m2": 22.3, "lowest_plasma_frequency_eV": 2.51, "highest_plasma_frequency_eV": 3.43, "resistivity_times_mean_free_path_along_best_axis_1e-16_ohm_m2": 18.6, "resistivity_times_mean_free_path_along_worst_axis_1e-16_ohm_m2": 29.5}, "structure": {"cell": {"a": 16.303, "b": 5.12, "c": 6.487, "beta": 109.04}, "sites": [["Y", "2a", 0, 0, 0], ["Y", "4i", 0.2056, 0, 0.7897], ["Mg", "2c", 0, 0, 0.5], ["Mg", "4i", 0.1989, 0, 0.2977], ["Mg", "4i", 0.3936, 0, 0.6162], ["Mg", "4i", 0.4064, 0, 0.1324]], "relaxed_in": "r²SCAN", "starting_structure": "a calculated one from the Alexandria database"}, "ground_state": {"method": "r²SCAN", "program": "dft", "energy_above_hull_meV_per_atom": 30, "magnetic_order": "none"}, "notes_on_the_results": {"notes": ["The plasma frequency is 3.43 eV at 25° from c, 3.09 at 21° from [101] and 2.51 along b, with a root mean square of 3.04. On their own k-mesh, these sums have 0.63 states per eV and atom at the Fermi level.", "The resistivity times λ is 18.6 × 10⁻¹⁶ Ω m² at 22° from c, 21.3 at 17° from [101] and 29.5 along b, with a harmonic mean of 22.3."]}, "run_times": {"this_property": ["r²SCAN single point with band energies, 7 runs (10 atoms, 200 k-points): from 9 s (bands at 88 k-points) to 36 s (bands at 1,675 k-points) on 16 vCPUs (AMD EPYC), summing to 1.8 min.", "BoltzTraP2, band interpolation and Boltzmann transport, 4 runs (10 atoms, 7 bands): from 3 s (88 irreducible k-points) to 15 s (1,675 irreducible k-points) on 4 vCPUs (AMD EPYC), summing to 27 s.", "Together these used 31 vCPU-minutes."]}}